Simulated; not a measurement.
{"formula": "Rb2ZnMnF6", "space_group": "Fm-3m", "property": "altermagnetism and spin splitting", "method": {"name": "r²SCAN+U (U = 1.7 eV on Mn)", "program": "dft", "known_error": "Its classing of a given order agreed with a second analysis for all 137 antiferromagnets in our tests, so it is as sure as the calculated order and structure."}, "notes": ["The remaining notes are on the crystal's structure and ground state.", "In our tests on five chlorides and bromides, the gap in r²SCAN with a U was up to 1.5 eV too narrow. We have tested no fluoride, whose gap may be several eV too narrow.", "r²SCAN+U can choose the wrong magnetic order, or give one to a crystal that really has none."], "values": {"is_altermagnet": false, "largest_spin_moment_within_a_sphere_μB": 4.27}, "structure": {"cell": {"a": 8.345}, "sites": [["Rb", "8c", 0.25, 0.25, 0.25], ["Zn", "4a", 0, 0, 0], ["Mn", "4b", 0.5, 0.5, 0.5], ["F", "24e", 0.2453, 0, 0]], "relaxed_in": "r²SCAN+U (U = 1.7 eV on Mn)", "starting_structure": "a calculated one from the Alexandria database"}, "ground_state": {"method": "r²SCAN+U", "program": "dft", "energy_above_hull_meV_per_atom": 0, "magnetic_order": "antiferromagnetic"}, "notes_on_the_results": {"notes": ["In the calculated order, spins are opposed in 2/3 of the Mn–Mn pairs at 5.90 Å and in none at 8.34 Å. The real crystal's pattern can be another.", "It isn't an altermagnet, since a translation takes one spin's atoms to the other's, which makes the two spins' bands the same at every k-point. None of the orders that were searched is one."]}}